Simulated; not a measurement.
{"formula": "Mg2SnSiN4", "space_group": "I-42m", "property": "Seebeck coefficient against doping and temperature", "of": {"carriers": "holes"}, "method": {"name": "Boltzmann equation at a constant relaxation time, on r²SCAN's bands with spin–orbit coupling", "program": "The DFT code and BoltzTraP2 26.3.1", "known_error": "In our only tests with gaps over 1 eV in r²SCAN, on three oxides and TiCoSb, whose gaps reach 2.2 eV, it fell short of all 14 measured coefficients, typically by a third."}, "notes": ["BoltzTraP2 interpolated the bands from 107 k-points that symmetry leaves distinct, and misses further points near the edges by about 1 meV.", "Each mass is that of one parabolic band with as many holes and the same conductivity or Seebeck coefficient.", "While one sign of carrier conducts, the coefficient depends on how the relaxation time changes with energy, and not on its length. The second set of values has scattering in proportion to the density of states, which in doped crystals missed measurements by more, nearly always falling short, and sometimes had the wrong sign.", "The highest power factor is sought among the dopings of 10¹⁷ to 10²¹ per cm³ that give the coefficient the carriers' own sign, and leave the Fermi level within 0.5 eV of the gap.", "Doping only moves the Fermi level in the static crystal's bands, which is crude at 10²¹ per cm³. Phonon drag and polarons are left out, and whether the crystal can be so doped or so heated isn't calculated.", "The remaining notes are on the crystal's structure and ground state.", "The gap in r²SCAN is typically 20 to 30% too narrow, by our tests."], "caution": "Some of these results are doubtful; see the notes after them.", "values": {"net_doping_per_cm3": [1e+18, 1e+19, 1e+20, 1e+21], "seebeck_coefficient_microvolt_per_K": {"300 K": [636, 437, 239, 61], "600 K": [696, 498, 300, 109], "900 K": [734, 536, 338, 145]}, "seebeck_coefficient_with_scattering_by_density_of_states_microvolt_per_K": {"300 K": [626, 428, 231, 50], "600 K": [682, 483, 285, 89], "900 K": [712, 513, 315, 116]}, "seebeck_coefficient_by_axis_microvolt_per_K": {"a": {"300 K": [636, 437, 239, 61], "600 K": [696, 498, 300, 109], "900 K": [734, 535, 337, 144]}, "c": {"300 K": [692, 493, 294, 84], "600 K": [763, 573, 377, 207], "900 K": [1017, 832, 638, 474]}}, "conductivity_over_relaxation_time_1e18_per_ohm_m_s": {"300 K": [0.018, 0.18, 1.8, 16], "600 K": [0.017, 0.17, 1.7, 15], "900 K": [0.016, 0.16, 1.5, 14]}, "conductivity_over_relaxation_time_by_axis_1e18_per_ohm_m_s": {"a": {"300 K": [0.028, 0.28, 2.7, 25], "600 K": [0.026, 0.26, 2.5, 23], "900 K": [0.023, 0.23, 2.3, 21]}, "c": {"300 K": [1.5e-05, 0.00015, 0.0016, 0.026], "600 K": [2.2e-05, 0.00022, 0.0023, 0.028], "900 K": [4.5e-05, 0.00046, 0.0048, 0.068]}}, "fermi_level_below_the_valence_band_top_eV": {"300 K": [-0.14, -0.08, -0.01, 0.11], "600 K": [-0.32, -0.2, -0.07, 0.1], "900 K": [-0.51, -0.33, -0.15, 0.07]}, "conductivity_mass_in_electron_masses": {"300 K": [1.5, 1.5, 1.5, 1.7], "600 K": [1.7, 1.7, 1.7, 1.8], "900 K": [1.8, 1.8, 1.8, 2.0]}, "seebeck_mass_in_electron_masses": {"300 K": [3.0, 3.0, 2.9, 2.1], "600 K": [2.4, 2.4, 2.4, 2.0], "900 K": [2.1, 2.1, 2.1, 1.9]}, "highest_power_factor_over_relaxation_time_1e10_W_per_m_K2_s": {"300 K": 12, "600 K": 22, "900 K": 31}, "doping_at_that_power_factor_per_cm3": {"300 K": 2e+20, "600 K": 4e+20, "900 K": 7e+20}, "seebeck_coefficient_at_that_power_factor_microvolt_per_K": {"300 K": 171, "600 K": 173, "900 K": 175}, "gap_of_these_bands_eV": 1.82}, "structure": {"cell": {"a": 4.511, "c": 9.482}, "sites": [["Mg", "4d", 0, 0.5, 0.25], ["Sn", "2a", 0, 0, 0], ["Si", "2b", 0, 0, 0.5], ["N", "8i", 0.2196, 0.2196, 0.3866]], "relaxed_in": "r²SCAN", "starting_structure": "a calculated one from the Alexandria database"}, "ground_state": {"method": "r²SCAN", "program": "dft", "energy_above_hull_meV_per_atom": 74, "magnetic_order": "none"}, "notes_on_the_results": {"notes": ["The bands have a gap of 1.82 eV, against a gap of 1.82 eV without spin–orbit coupling.", "Within 0.3 eV of their top, the valence bands have maxima at the zone-boundary point k = (0.5, 0.5, 0) (one valley). Here k is in the reciprocal axes of the conventional cell. Valleys with a barrier of under 15 meV between them count as one.", "The values without an axis are for grains of all orientations side by side. It can conduct under 5% as well along c as it does at best, so the coefficient there is of little use."]}, "run_times": {"this_property": ["r²SCAN+SOC single point with band energies, 2 runs (8 atoms, 5×5×5 k-mesh): 11 s (bands at 48 k-points) and 14 s (bands at 82 k-points) on 16 vCPUs (Intel Xeon).", "r²SCAN+SOC single point with band energies (8 atoms, 5×5×5 k-mesh, bands at 17 k-points): 10 s on 4 vCPUs (Intel Xeon).", "BoltzTraP2, band interpolation and Boltzmann transport (8 atoms, 10 bands, 107 irreducible k-points): 12 s on 4 vCPUs (Intel Xeon).", "BoltzTraP2, band interpolation and search for valleys (8 atoms, 10 bands, 107 irreducible k-points): 4 s on 4 vCPUs (AMD EPYC).", "Together these used 8.4 vCPU-minutes."]}}